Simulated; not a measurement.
{"formula": "TlCdVBr6", "space_group": "C2", "property": "refractive index and optical absorption", "method": {"name": "r²SCAN+U+rVV10 by independent particles, moved to HSE06's gap, without excitons, local fields, phonons or spin–orbit coupling", "program": "dft", "known_error": "We have no test on magnets, and in our tests on 54 other crystals with direct gaps over 1.2 eV, it missed the refractive index measured below the gap by 3% on average."}, "notes": ["In a magnet one shift for all transitions is crude, and those within an ion's own shell, which colour many such crystals, are missing. If p, d or f levels of Tl form a band edge, spin–orbit coupling mixes them, which can brighten a weak or forbidden transition, though not one that parity forbids.", "Spin–orbit coupling, which is left out, narrows the band gap by an estimated 0.08 eV, and may move the onsets by as much.", "HSE06 can hold up moments and open a false gap in a compound that is really a metal, as many with one d electron or a mixed valence are.", "The onsets share the error of HSE06's gap. In our tests on 44 magnetic insulators of 3d metals, HSE06 missed the measured gap, mostly an edge of absorption, by 0.7 eV on average, and was usually too wide.", "The remaining notes are on the crystal's structure and ground state.", "In our tests on five chlorides and bromides, the gap in r²SCAN with a U was up to 1.5 eV too narrow.", "r²SCAN+U+rVV10 can choose the wrong magnetic order, or give one to a crystal that really has none.", "With a U, an order of the d orbitals can distort a crystal far more than it really does."], "caution": "The crystal's structure or ground state is in some doubt; see the notes after the results.", "values": {"refractive_index_at_long_wavelengths": 2.04, "electronic_permittivity": 4.17, "refractive_index_at_589_nm": 2.22, "refractive_index_at_589_nm_by_polarisation": {"at 39° from a": 2.13, "along b": 2.21, "at 40° from c": 2.3}, "birefringence_at_long_wavelengths": 0.049, "birefringence_at_589_nm": 0.167, "abbe_number": null, "onset_of_direct_absorption_at_1_per_μm_eV": 2.24, "onset_above_band_gap_eV": 0.12, "onset_of_direct_absorption_at_10_per_μm_eV": 3.54, "direct_absorption_at_589_nm_per_μm": 0, "efficiency_of_an_ideal_solar_cell_0.5_μm_thick_by_direct_absorption_percent": 16.0}, "structure": {"cell": {"a": 6.933, "b": 11.998, "c": 6.909, "beta": 90.75}, "sites": [["Tl", "2a", 0, 0, 0], ["Cd", "2b", 0, 0.3322, 0.5], ["V", "2b", 0, 0.6676, 0.5], ["Br", "4c", 0.1212, 0.5101, 0.7225], ["Br", "4c", 0.1705, 0.806, 0.7207], ["Br", "4c", 0.2021, 0.179, 0.718]], "relaxed_in": "r²SCAN+U+rVV10 (U = 1 eV on V)", "starting_structure": "a calculated one from the Alexandria database"}, "ground_state": {"method": "r²SCAN+U+rVV10", "program": "dft", "energy_above_hull_meV_per_atom": 50, "magnetic_order": "antiferromagnetic"}, "notes_on_the_results": {"notes": ["Every transition is moved up by 0.93 eV, which makes the least direct gap 2.22 eV, as in HSE06. The band gap in HSE06 is 2.11 eV, and without phonons nothing is absorbed between the two.", "The transition across r²SCAN+U+rVV10's least direct gap is weak: its Kane energy 2|p|²/m is 0.04 eV, as a mean over polarisations. No transition at that point up to 3.0 eV higher has a mean Kane energy of 1 eV.", "The polarisations' onsets lie close together: their spread, from where one reaches 1 per μm to where all do, is 0.04 eV.", "Up to 9 eV, the mean ε₂, smoothed by 0.1 eV, has peaks of 0.89 at 2.4 eV, 1.1 at 3.6 eV and 5.5 at 6.1 eV.", "The mean index doesn't rise from 656 nm to 486, where it is 2.15 and 2.11, so it has no Abbe number.", "Sunlight (AM1.5G) offers 12.2 mA/cm² above the band gap of 2.11 eV, of which a film 500 nm thick on a mirror, with no reflection at its front, absorbs 9.6 by direct transitions. With only the radiative loss of a perfect absorber with that gap, a film's efficiency would be 16.0%.", "The remaining notes are on the crystal's structure and ground state.", "The crystal's relaxation began in space group P312 with 9 atoms in the primitive cell, and didn't keep that symmetry."]}, "run_times": {"this_property": ["HSE06 single point with band energies (18 atoms, 18 k-points, bands at 6 k-points, spin-polarised): 1.8 min on 32 vCPUs (Intel Xeon).", "r²SCAN+U+rVV10 single point with independent-particle optics (18 atoms, 80 k-points, 20-point k-mesh for the optics, 198 bands, k·p interpolation between the k-points, spin-polarised): 3.4 min on 16 vCPUs (Intel Xeon).", "r²SCAN+U+rVV10 single point with independent-particle optics (18 atoms, 80 k-points, 1 k-point for the optics, 40 empty bands, spin-polarised): 2.5 min on 16 vCPUs (Intel Xeon).", "Together these used 2.5 vCPU-hours."]}}